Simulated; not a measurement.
{"formula": "Cu2ZnSnS4", "space_group": "I-42m", "property": "self-trapping of a carrier as a small polaron", "of": {"carrier": "hole"}, "method": {"name": "r²SCAN supercell at one k-point, searched from several distortions in PBEsol, with the carrier's self-interaction avoided by taking its energy from an orbital of the distorted, neutral cell and its forces from a run with a twentieth of it", "program": "VASP 6.6.1, with our DFT code for the permittivities", "known_error": "In 34 cases in oxides and halides, of which only three were free holes, it agreed with measurement on whether a carrier traps itself."}, "notes": ["A starting distortion around a single atom was calculated for Cu and S, and for no other element.", "The values leave out spin–orbit coupling.", "The remaining notes are on the crystal's structure and ground state.", "r²SCAN puts Cu's and Ag's filled d levels too high, so such a compound's gap is typically 0.6 to 1.1 eV too narrow, and can close."], "caution": "Some of these results are doubtful; see the notes after them.", "structure": {"cell": {"a": 5.404, "c": 10.855}, "sites": [["Cu", "4d", 0, 0.5, 0.25], ["Zn", "2a", 0, 0, 0], ["Sn", "2b", 0, 0, 0.5], ["S", "8i", 0.2424, 0.2424, 0.1328]], "relaxed_in": "r²SCAN", "starting_structure": "a calculated one from the Materials Project"}, "values": {"trapping_energy_eV": 0.0}, "ground_state": {"method": "r²SCAN", "program": "our DFT code", "energy_above_hull_meV_per_atom": 5, "magnetic_order": "none"}, "notes_on_the_results": {"notes": ["The supercell has 48 atoms, and its images lie 10.1 Å apart. In that cell, at one mean-value k-point, away from Γ, VASP relaxed five starting distortions with PBEsol, in which none bound the hole, and then the likeliest of them with r²SCAN. In r²SCAN, at that k-point, the undistorted cell's highest filled orbital is 68% on Cu and 30% on S, counting only what lies within spheres about the atoms.", "No self-trapped hole was found. From the likeliest starting structure it spread too far to count as localised in both functionals, even when the forces that it exerts on the atoms were artificially increased. So the trapping energy is given as 0. A large polaron, wider than the cell, isn't ruled out.", "Another form of this crystal is 3 meV per atom lower, so this one may be unstable to a distortion that this supercell can't hold."]}, "run_times": {"this_property": ["Our DFT code, r²SCAN DFPT permittivity and Born charges with their ground state (8 atoms, 75 k-points): 5.6 min on 4 vCPUs (AMD EPYC).", "Our DFT code, r²SCAN DFPT Γ-point phonons with their ground state (8 atoms, 75 k-points): 5.6 min on 16 vCPUs (AMD EPYC).", "pydefect, finite-size charge corrections: 2 s on 4 vCPUs (AMD EPYC)."]}}